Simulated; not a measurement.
{"formula": "C5H8O3S", "space_group": "P-1", "property": "Bader charges", "method": {"name": "r²SCAN+rVV10, with Bader's analysis of the density", "program": "our DFT code", "known_error": "In our tests on over 100 crystals, our DFT code's and VASP's mean charges of an element differed by 0.01 e in the median, and by about 0.3 e at most, in perchlorates, where our DFT code's match a calculation with all the electrons."}, "notes": ["Sites are numbered by element in the order of the structure's list, and are given only where an element's atoms differ by 0.05 e or more.", "A Bader charge is not an oxidation state: in a salt it's usually smaller, and in an alloy it also counts how the atoms share the space.", "Our own script averages the atoms' charges, and gives any maximum of the density on a bond between two like atoms of a non-metal or metalloid to those atoms.", "The remaining notes are on the crystal's structure and ground state.", "In a crystal of molecules, the gap in r²SCAN+rVV10 was typically 35 to 45% narrower than by G₀W₀ in our tests."], "values": {"mean_charges_e": {"C": 0.13, "H": 0.09, "O": -1.32, "S": 2.58}, "charges_of_unlike_sites_e": {"C1": 0.02, "C2": -0.24, "C3": -0.03, "C4": -0.17, "C5": 1.06, "H1": 0.1, "H2": 0.06, "H3": 0.07, "H4": 0.13, "H5": 0.06, "H6": 0.14, "H7": 0.07, "H8": 0.1, "O1": -1.39, "O2": -1.38, "O3": -1.18}, "mean_basin_volumes_Å3": {"C": 8.4, "H": 6.0, "O": 18.2, "S": 6.7}}, "structure": {"cell": {"a": 5.592, "b": 5.684, "c": 10.498, "alpha": 104.92, "beta": 91.83, "gamma": 107.51}, "sites": [["C", "2i", 0.081, 0.407, 0.1501], ["C", "2i", 0.1698, 0.9043, 0.6653], ["C", "2i", 0.2004, 0.756, 0.8725], ["C", "2i", 0.1948, 0.5093, 0.2953], ["C", "2i", 0.2514, 0.9776, 0.8131], ["H", "2i", 0.1018, 0.6348, 0.3555], ["H", "2i", 0.1002, 0.5746, 0.114], ["H", "2i", 0.1924, 0.2994, 0.0923], ["H", "2i", 0.2076, 0.0718, 0.6273], ["H", "2i", 0.268, 0.8291, 0.9782], ["H", "2i", 0.2575, 0.7671, 0.611], ["H", "2i", 0.3105, 0.6337, 0.826], ["H", "2i", 0.3971, 0.6103, 0.3058], ["O", "2i", 0.2292, 0.3506, 0.5104], ["O", "2i", 0.2851, 0.0801, 0.2935], ["O", "2i", 0.3462, 0.2014, 0.8756], ["S", "2i", 0.1617, 0.2537, 0.3674]], "relaxed_in": "r²SCAN+rVV10", "starting_structure": "a measured one from the Crystallography Open Database"}, "ground_state": {"method": "r²SCAN+rVV10", "program": "our DFT code", "energy_above_hull_meV_per_atom": 195, "magnetic_order": "none"}, "notes_on_the_results": {"notes": ["The remaining notes are on the crystal's structure and ground state.", "Its volume ends 6% smaller than in the measured structure from which it began. The calculation leaves out thermal and zero-point expansion."]}, "run_times": {"this_property": ["Our DFT code, r²SCAN+rVV10 single point with Bader charges (34 atoms, 126 k-points): 23 s on 16 vCPUs (Intel Xeon)."]}}